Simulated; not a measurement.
{"formula": "MgNi6Ge6", "space_group": "P6/mmm", "property": "orbital make-up of the electronic states", "method": {"name": "r²SCAN, with Löwdin's projections of the states", "program": "our DFT code", "known_error": "In our tests on 61 crystals, our DFT code and VASP agreed within 0.05 eV on a centre and 1 point on a share nine times in ten, but another choice of orbitals often changes a share by 10 to 60% of itself, and typically moves a centre by 0.1 eV, or by 0.3 for an early metal's d and 0.7 for a metal's p."}, "notes": ["Our DFT code projects the states on free atoms' orbitals, made orthogonal by Löwdin's method, and our own script averages over energy, so counts and shares are approximate.", "A shell's centre is the mean energy of the middle 80% of its filled states, over all its element's atoms, and its marks are the means around their 10% and 90% points. Its count includes its share of the bonds, so a formally empty shell has one too.", "Energies are from the Fermi level, and states are counted down to −12 eV, or −17 for Ge 4s and Ge 4p. A shell may have gaps between its marks, so its centre is a mean and needn't be a level. Weight in a distant band can pull a mark far out, and the centre too.", "Densities of states are of both spins, and are converged to about 5%, except beside narrow peaks and in dips. Those at the Fermi level are averaged over about 0.1 eV, so beside a steep edge they take in its tail.", "The rest of the states lies in shells that aren't named, such as most elements' outer s, or in no orbital, as between the atoms. Most metals' empty p shells aren't projected on, so their neighbours' counts and shares take in part of that weight."], "values": {"filled_shells": {"Ni 3d": {"electrons_per_atom": 8.9, "centre_eV": -2.44, "lower_mark_eV": -4.3, "upper_mark_eV": -1.0}, "Ge 4s": {"electrons_per_atom": 1.5, "centre_eV": -9.45, "lower_mark_eV": -12.3, "upper_mark_eV": -4.1}, "Ge 4p": {"electrons_per_atom": 3.0, "centre_eV": -4.51, "lower_mark_eV": -8.9, "upper_mark_eV": -1.4}}, "states_at_the_fermi_level_per_eV_per_atom": 0.54, "mean_states_per_eV_per_atom_in_ranges_from_the_fermi_level": {"−1.5 to 0 eV": 0.66, "−0.3 to 0 eV": 0.41, "0 to 0.3 eV": 0.43, "0 to 1.5 eV": 0.37}, "shares_at_the_fermi_level_percent": {"Ni 3d": 57, "Ge 4p": 29, "Ge 4s": 9, "the rest": 4}, "states_at_the_fermi_level_per_eV_per_atom_of_its_element": {"Ni 3d": 0.67, "Ge 4s": 0.11, "Ge 4p": 0.35}}, "structure": {"cell": {"a": 5.042, "c": 7.79}, "sites": [["Mg", "1a", 0, 0, 0], ["Ni", "6i", 0.5, 0, 0.2504], ["Ge", "2c", "1/3", "2/3", 0], ["Ge", "2d", "1/3", "2/3", 0.5], ["Ge", "2e", 0, 0, 0.3397]], "relaxed_in": "r²SCAN", "starting_structure": "a calculated one from the Materials Project"}, "ground_state": {"method": "r²SCAN", "program": "our DFT code", "energy_above_hull_meV_per_atom": 74, "magnetic_order": "none"}, "notes_on_the_results": {"notes": ["Within 1.5 eV of the Fermi level the density of states, per eV and atom and averaged over about 0.1 eV, is highest (1.65) at the lower end of that range. Within 1.5 eV of the Fermi level it is lowest (0.31) at the upper end of that range."]}, "run_times": {"this_property": ["Our DFT code, r²SCAN single point with density of states (13 atoms, 320 k-points, 2,025-point k-mesh for the density of states): 16 s on 16 vCPUs (AMD EPYC)."]}}